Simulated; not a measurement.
{"formula": "BiSbSe3", "space_group": "Pnma", "property": "spin–orbit splittings at the band edges", "method": {"name": "r²SCAN with spin–orbit coupling", "program": "dft", "known_error": "In our tests on 11 semiconductors with no atom heavier than tellurium, r²SCAN's split-off energies were typically 5% under the measured ones (in Carrier and Wei, arXiv:cond-mat/0403409), while its gaps are usually too narrow, and its spin splittings have had only one test against measurement (Sakano et al., arXiv:1205.3005)."}, "notes": ["The bands, and so the gap, were made self-consistent with spin–orbit coupling, with no atom moved.", "The crystal has an inversion, which with time reversal keeps every level twofold, so no band's spins are split.", "The ground state's gap with the coupling is from another run, whose band edges were sought in another way.", "Coordinates of k are in the reciprocal axes of the conventional cell.", "The remaining notes are on the crystal's structure and ground state.", "The ground state's band edges weren't searched for again with spin–orbit coupling, so its gap with that may be too wide. The ground state's two gaps alone don't show whether spin–orbit coupling has inverted the bands.", "Without spin–orbit coupling, the gap in r²SCAN+rVV10 of a compound of Pb, Bi or Po can be far wider than the real one, as it is in PbTe and Bi₂Te₃.", "With spin–orbit coupling a gap in r²SCAN+rVV10 is usually too narrow, unless the bands are inverted, so it needn't be nearer the real one than the gap without."], "caution": "Some of these results are doubtful; see the notes after them.", "values": {"r²SCAN_gap_without_the_coupling_eV": 1.09, "r²SCAN_gap_with_the_coupling_eV": 0.76, "valence_top_at": "near k = (0.5, 0.06, 0)", "conduction_bottom_at": "near k = (0, 0.08, 0)", "valence_spin_splitting_meV": 0, "valence_spin_splitting_coefficient_α_eV_Å": 0, "conduction_spin_splitting_meV": 0, "conduction_spin_splitting_coefficient_α_eV_Å": 0}, "structure": {"cell": {"a": 11.902, "b": 4.065, "c": 11.578}, "sites": [["Bi", "4c", 0.0098, 0.25, 0.1671], ["Sb", "4c", 0.3517, 0.25, 0.9546], ["Se", "4c", 0.0543, 0.25, 0.6293], ["Se", "4c", 0.2105, 0.25, 0.3049], ["Se", "4c", 0.3728, 0.25, 0.5556]], "relaxed_in": "r²SCAN+rVV10", "starting_structure": "a calculated one from the Materials Project"}, "ground_state": {"method": "r²SCAN+rVV10", "program": "dft", "energy_above_hull_meV_per_atom": 5, "magnetic_order": "none"}, "notes_on_the_results": {"notes": ["In so narrow a gap the coupling may have inverted the bands, which this calculation doesn't check.", "Without the coupling, neither edge is a threefold level that lies clear of the other bands, so no split-off energy is given."]}, "run_times": {"this_property": ["r²SCAN single point (20 atoms, 20 k-points): 20 s on 4 vCPUs (Intel Xeon 6975P-C).", "r²SCAN single point (20 atoms, 84 k-points): 15 s on 16 vCPUs (AMD EPYC).", "r²SCAN single point with band energies, 3 runs (20 atoms, 20 k-points): from 13 s (bands at 22 k-points) to 21 s (bands at 54 k-points) on 16 vCPUs (AMD EPYC), summing to 50 s.", "r²SCAN single point with band energies, 2 runs (20 atoms, 20 k-points): 18 s (bands at 10 k-points) and 26 s (bands at 4 k-points) on 4 vCPUs (AMD EPYC).", "r²SCAN+SOC single point with band energies (20 atoms, 20 k-points, with a search for the band edges over many further k-points): 62 s on 16 vCPUs (Intel Xeon).", "Together these used 38 vCPU-minutes."]}}